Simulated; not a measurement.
{"formula": "ThP4O12", "space_group": "P-1", "property": "Bader charges", "method": {"name": "r²SCAN, with Bader's analysis of the density", "program": "our DFT code", "known_error": "In our tests on over 100 crystals, our DFT code's and VASP's mean charges of an element differed by 0.01 e in the median, and by about 0.3 e at most, in perchlorates, where our DFT code's match a calculation with all the electrons."}, "notes": ["Sites are numbered by element in the order of the structure's list, and are given only where an element's atoms differ by 0.05 e or more.", "A Bader charge is not an oxidation state: in a salt it's usually smaller, and in an alloy it also counts how the atoms share the space.", "Our own script averages the atoms' charges, and gives any maximum of the density on a bond between two like atoms of a non-metal or metalloid to those atoms.", "The values leave out spin–orbit coupling.", "The remaining notes are on the crystal's structure and ground state.", "The gap in r²SCAN is typically 20 to 30% too narrow, by our tests.", "With spin–orbit coupling a gap in r²SCAN is usually too narrow, so it needn't be nearer the real one than the gap without."], "caution": "The crystal's structure or ground state is in some doubt; see the notes after the results.", "structure": {"cell": {"a": 8.272, "b": 8.814, "c": 14.698, "alpha": 78.44, "beta": 74.81, "gamma": 62.29}, "sites": [["Th", "2i", 0.0926, 0.1609, 0.1098], ["Th", "2i", 0.3726, 0.3268, 0.3921], ["P", "2i", 0.1124, 0.3522, 0.6413], ["P", "2i", 0.1196, 0.0784, 0.3687], ["P", "2i", 0.2347, 0.7459, 0.4952], ["P", "2i", 0.2485, 0.0133, 0.7432], ["P", "2i", 0.2662, 0.7224, 0.0204], ["P", "2i", 0.303, 0.469, 0.7463], ["P", "2i", 0.3768, 0.3744, 0.1231], ["P", "2i", 0.3969, 0.134, 0.8671], ["O", "2i", 0.0742, 0.4979, 0.3468], ["O", "2i", 0.0904, 0.7917, 0.5936], ["O", "2i", 0.0924, 0.2011, 0.7173], ["O", "2i", 0.1343, 0.0668, 0.267], ["O", "2i", 0.1296, 0.5945, 0.8004], ["O", "2i", 0.1291, 0.9003, 0.4232], ["O", "2i", 0.1549, 0.9243, 0.8179], ["O", "2i", 0.1616, 0.6765, 0.9708], ["O", "2i", 0.1653, 0.8834, 0.0684], ["O", "2i", 0.2013, 0.2873, 0.5461], ["O", "2i", 0.2197, 0.3574, 0.1021], ["O", "2i", 0.2246, 0.1769, 0.9417], ["O", "2i", 0.2438, 0.5886, 0.4671], ["O", "2i", 0.2544, 0.1226, 0.3934], ["O", "2i", 0.2592, 0.3863, 0.6745], ["O", "2i", 0.3568, 0.5665, 0.096], ["O", "2i", 0.3578, 0.9284, 0.6544], ["O", "2i", 0.3844, 0.0541, 0.7825], ["O", "2i", 0.4098, 0.745, 0.5042], ["O", "2i", 0.4097, 0.3063, 0.8143], ["O", "2i", 0.4137, 0.3222, 0.2207], ["O", "2i", 0.421, 0.9806, 0.1052], ["O", "2i", 0.445, 0.5276, 0.6896], ["O", "2i", 0.4432, 0.7341, 0.9504]], "relaxed_in": "r²SCAN", "starting_structure": "a calculated one from the Materials Project"}, "values": {"mean_charges_e": {"Th": 3.06, "P": 3.9, "O": -1.55}, "charges_of_unlike_sites_e": {"O1": -1.53, "O2": -1.61, "O3": -1.6, "O4": -1.53, "O5": -1.53, "O6": -1.61, "O7": -1.53, "O8": -1.52, "O9": -1.53, "O10": -1.52, "O11": -1.52, "O12": -1.53, "O13": -1.53, "O14": -1.53, "O15": -1.62, "O16": -1.6, "O17": -1.52, "O18": -1.61, "O19": -1.52, "O20": -1.6, "O21": -1.53, "O22": -1.53, "O23": -1.53, "O24": -1.61}, "mean_basin_volumes_Å3": {"Th": 17.0, "P": 2.8, "O": 16.2}}, "ground_state": {"method": "r²SCAN", "program": "our DFT code", "energy_above_hull_meV_per_atom": 0, "magnetic_order": "none"}, "notes_on_the_results": {"notes": ["The basins leave out 2% of the cell, where the density is under 0.001 electrons per bohr³.", "The remaining notes are on the crystal's structure and ground state.", "The ground state's band edges weren't searched for again with spin–orbit coupling, so its gap with that may be too wide."]}, "run_times": {"this_property": ["Our DFT code, r²SCAN single point with Bader charges (68 atoms, 60 k-points): 97 s on 16 vCPUs (AMD EPYC)."]}}